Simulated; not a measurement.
{"series": "decomposition of an adsorbed fragment, as the site changes (reaction: SiHCl* → SiCl* + H*; crystal: Si₀.₅Ge₀.₅; face: (001)-2×1; cover of the other sites: none; strain: that of growth on Si)", "what_changes": "the site", "about": "These values are gathered from the members' own records, and the series may have further members that aren't given here. A pair of members is compared in the methods that have both. The methods disagree on it if two put it in opposite orders, each by more than any stated margin, and it's otherwise too close to tell if one is within that margin. Signs are counted likewise. A percentage is null where the mean size is within the margin. Agreement between methods doesn't show that they're right.", "quantities": [{"quantity": "the barrier from the lowest earlier minimum on the surface to the saddle, in eV", "methods_and_checks": ["Plane-wave PAW DFT on slabs in the DFT code, with no zero-point terms. A learned potential proposed the structures, r²SCAN+rVV10 converged them, and any other method is a single point on those. This sort of step missed our check against measurements. Against a barrier that we estimated from the measured lifetime of SiH₃ on Si(001) and an assumed prefactor, with zero-point terms added and the lowest of our mechanisms, r²SCAN+rVV10 was 0.34 eV too low (36% of its size). On the same structures the error was 0.34 eV (37%) in HSE06-D3(BJ), 0.53 eV (56%) in rev-vdW-DF2, 0.40 eV (43%) in RPBE. RPBE has no dispersion term, so can put a state that dispersion binds, as it does a large adsorbed molecule, far too high. The methods' agreement is therefore also counted without it."], "members": [{"member": "bridging neighbouring atoms of two dimers in one row (Si and Si)", "note": "Its own record lists a doubt.", "r²SCAN+rVV10": 0.98, "HSE06-D3(BJ)": 1.08, "rev-vdW-DF2": 0.94, "RPBE": 0.87}, {"member": "bridging the two atoms of one dimer (Si and Si)", "r²SCAN+rVV10": 1.18, "HSE06-D3(BJ)": 1.36, "rev-vdW-DF2": 1.07, "RPBE": 1.14}], "agreement": {"margin": 0.03, "all methods but RPBE": {"on_each_member's_sign": {"agree": 2, "disagree": 0}, "on_each_pair's_order": {"agree": 1, "disagree": 0}}, "all methods": {"on_each_member's_sign": {"agree": 2, "disagree": 0}, "on_each_pair's_order": {"agree": 1, "disagree": 0}}, "HSE06-D3(BJ) against r²SCAN+rVV10": {"on_each_member's_sign": {"agree": 2, "disagree": 0}, "on_each_pair's_order": {"agree": 1, "disagree": 0}, "mean_difference": 0.14, "mean_absolute_difference_as_percent_of_the_mean_size": 13.0, "mean_absolute_difference_in_changes_between_members_as_percent_of_their_mean_size": 40.0}, "rev-vdW-DF2 against r²SCAN+rVV10": {"on_each_member's_sign": {"agree": 2, "disagree": 0}, "on_each_pair's_order": {"agree": 1, "disagree": 0}, "mean_difference": -0.075, "mean_absolute_difference_as_percent_of_the_mean_size": 6.9, "mean_absolute_difference_in_changes_between_members_as_percent_of_their_mean_size": 35.0}, "RPBE against r²SCAN+rVV10": {"on_each_member's_sign": {"agree": 2, "disagree": 0}, "on_each_pair's_order": {"agree": 1, "disagree": 0}, "mean_difference": -0.075, "mean_absolute_difference_as_percent_of_the_mean_size": 6.9, "mean_absolute_difference_in_changes_between_members_as_percent_of_their_mean_size": 35.0}}}, {"quantity": "the largest rise on the whole way from the reactants to the products, any desorption included, in eV", "methods_and_checks": ["Plane-wave PAW DFT on slabs in the DFT code, with no zero-point terms. A learned potential proposed the structures, r²SCAN+rVV10 converged them, and any other method is a single point on those. This sort of step missed our check against measurements. Against a barrier that we estimated from the measured lifetime of SiH₃ on Si(001) and an assumed prefactor, with zero-point terms added and the lowest of our mechanisms, r²SCAN+rVV10 was 0.34 eV too low (36% of its size). On the same structures the error was 0.34 eV (37%) in HSE06-D3(BJ), 0.53 eV (56%) in rev-vdW-DF2, 0.40 eV (43%) in RPBE. RPBE has no dispersion term, so can put a state that dispersion binds, as it does a large adsorbed molecule, far too high. The methods' agreement is therefore also counted without it."], "members": [{"member": "bridging neighbouring atoms of two dimers in one row (Si and Si)", "note": "Its own record lists a doubt.", "r²SCAN+rVV10": 0.98, "HSE06-D3(BJ)": 1.08, "rev-vdW-DF2": 0.94, "RPBE": 0.87}, {"member": "bridging the two atoms of one dimer (Si and Si)", "r²SCAN+rVV10": 1.18, "HSE06-D3(BJ)": 1.36, "rev-vdW-DF2": 1.07, "RPBE": 1.14}], "agreement": {"margin": 0.03, "all methods but RPBE": {"on_each_member's_sign": {"agree": 2, "disagree": 0}, "on_each_pair's_order": {"agree": 1, "disagree": 0}}, "all methods": {"on_each_member's_sign": {"agree": 2, "disagree": 0}, "on_each_pair's_order": {"agree": 1, "disagree": 0}}, "HSE06-D3(BJ) against r²SCAN+rVV10": {"on_each_member's_sign": {"agree": 2, "disagree": 0}, "on_each_pair's_order": {"agree": 1, "disagree": 0}, "mean_difference": 0.14, "mean_absolute_difference_as_percent_of_the_mean_size": 13.0, "mean_absolute_difference_in_changes_between_members_as_percent_of_their_mean_size": 40.0}, "rev-vdW-DF2 against r²SCAN+rVV10": {"on_each_member's_sign": {"agree": 2, "disagree": 0}, "on_each_pair's_order": {"agree": 1, "disagree": 0}, "mean_difference": -0.075, "mean_absolute_difference_as_percent_of_the_mean_size": 6.9, "mean_absolute_difference_in_changes_between_members_as_percent_of_their_mean_size": 35.0}, "RPBE against r²SCAN+rVV10": {"on_each_member's_sign": {"agree": 2, "disagree": 0}, "on_each_pair's_order": {"agree": 1, "disagree": 0}, "mean_difference": -0.075, "mean_absolute_difference_as_percent_of_the_mean_size": 6.9, "mean_absolute_difference_in_changes_between_members_as_percent_of_their_mean_size": 35.0}}}, {"quantity": "the reaction energy, in eV", "methods_and_checks": ["Plane-wave PAW DFT on slabs in the DFT code, with no zero-point terms. A learned potential proposed the structures, r²SCAN+rVV10 converged them, and any other method is a single point on those. This sort of step missed our check against measurements. Against a barrier that we estimated from the measured lifetime of SiH₃ on Si(001) and an assumed prefactor, with zero-point terms added and the lowest of our mechanisms, r²SCAN+rVV10 was 0.34 eV too low (36% of its size). On the same structures the error was 0.34 eV (37%) in HSE06-D3(BJ), 0.53 eV (56%) in rev-vdW-DF2, 0.40 eV (43%) in RPBE. RPBE has no dispersion term, so can put a state that dispersion binds, as it does a large adsorbed molecule, far too high. The methods' agreement is therefore also counted without it."], "members": [{"member": "bridging neighbouring atoms of two dimers in one row (Si and Si)", "note": "Its own record lists a doubt.", "r²SCAN+rVV10": -0.13, "HSE06-D3(BJ)": -0.06, "rev-vdW-DF2": 0.0, "RPBE": 0.08}, {"member": "bridging the two atoms of one dimer (Si and Si)", "r²SCAN+rVV10": 0.08, "HSE06-D3(BJ)": 0.22, "rev-vdW-DF2": 0.02, "RPBE": 0.18}], "agreement": {"margin": 0.03, "all methods but RPBE": {"on_each_member's_sign": {"agree": 0, "disagree": 0, "too_close_to_tell": 2}, "on_each_pair's_order": {"agree": 0, "disagree": 0, "too_close_to_tell": 1}}, "all methods": {"on_each_member's_sign": {"agree": 0, "disagree": 1, "too_close_to_tell": 1}, "on_each_pair's_order": {"agree": 0, "disagree": 0, "too_close_to_tell": 1}}, "HSE06-D3(BJ) against r²SCAN+rVV10": {"on_each_member's_sign": {"agree": 2, "disagree": 0}, "on_each_pair's_order": {"agree": 1, "disagree": 0}, "mean_difference": 0.105, "mean_absolute_difference_as_percent_of_the_mean_size": 100.0, "mean_absolute_difference_in_changes_between_members_as_percent_of_their_mean_size": 33.3}, "rev-vdW-DF2 against r²SCAN+rVV10": {"on_each_member's_sign": {"agree": 0, "disagree": 0, "too_close_to_tell": 2}, "on_each_pair's_order": {"agree": 0, "disagree": 0, "too_close_to_tell": 1}, "mean_difference": 0.035, "mean_absolute_difference_as_percent_of_the_mean_size": 90.5, "mean_absolute_difference_in_changes_between_members_as_percent_of_their_mean_size": 90.5}, "RPBE against r²SCAN+rVV10": {"on_each_member's_sign": {"agree": 1, "disagree": 1}, "on_each_pair's_order": {"agree": 1, "disagree": 0}, "mean_difference": 0.155, "mean_absolute_difference_as_percent_of_the_mean_size": 147.6, "mean_absolute_difference_in_changes_between_members_as_percent_of_their_mean_size": 52.4}}}]}